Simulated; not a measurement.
{"formula": "Ta5V", "space_group": "Cmcm", "property": "Bader charges", "method": {"name": "r²SCAN, with Bader's analysis of the density", "program": "our DFT code", "known_error": "In our tests on over 100 crystals, our DFT code's and VASP's mean charges of an element differed by 0.01 e in the median, and by about 0.3 e at most, in perchlorates, where our DFT code's match a calculation with all the electrons."}, "notes": ["Sites are numbered by element in the order of the structure's list, and are given only where an element's atoms differ by 0.05 e or more.", "A Bader charge is not an oxidation state: in a salt it's usually smaller, and in an alloy it also counts how the atoms share the space.", "Our own script averages the atoms' charges, and gives any maximum of the density on a bond between two like atoms of a non-metal or metalloid to those atoms.", "Electrons between the atoms, as in an electride, count as an atom's unless the density has a maximum there.", "The values leave out spin–orbit coupling."], "caution": "The crystal's structure or ground state is in some doubt; see the notes after the results.", "values": {"mean_charges_e": {"Ta": -0.05, "V": 0.27}, "charges_of_unlike_sites_e": {"Ta1": -0.54, "Ta2": 0.52, "Ta3": -0.39}, "mean_basin_volumes_Å3": {"Ta": 18.6, "V": 12.6}}, "structure": {"cell": {"a": 5.454, "b": 9.025, "c": 8.601}, "sites": [["Ta", "4a", 0, 0, 0], ["Ta", "8f", 0, 0.3348, 0.0623], ["Ta", "8g", 0.2423, 0.5913, 0.25], ["V", "4c", 0, 0.8358, 0.25]], "relaxed_in": "r²SCAN", "starting_structure": "a calculated one from the Open Quantum Materials Database"}, "ground_state": {"method": "r²SCAN", "program": "our DFT code", "energy_above_hull_meV_per_atom": 77, "magnetic_order": "none"}, "notes_on_the_results": {"notes": ["The remaining notes are on the crystal's structure and ground state.", "Another structure of this formula, one from Alexandria in space group Cmmm, lies 20 meV per atom below the crystal."]}, "run_times": {"this_property": ["Our DFT code, r²SCAN single point with Bader charges (12 atoms, 500 k-points): 18 s on 16 vCPUs (AMD EPYC)."]}}